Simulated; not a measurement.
{"formula": "AgScTe2", "space_group": "P-42_1m", "property": "spin–orbit splittings at the band edges", "method": {"name": "r²SCAN with spin–orbit coupling", "program": "dft", "known_error": "In our tests on 11 semiconductors with no atom heavier than tellurium, r²SCAN's split-off energies were typically 5% under the measured ones (in Carrier and Wei, arXiv:cond-mat/0403409), while its gaps are usually too narrow, and its spin splittings have had only one test against measurement (Sakano et al., arXiv:1205.3005)."}, "notes": ["The bands, and so the gap, were made self-consistent with spin–orbit coupling, with no atom moved.", "Coordinates of k are in the reciprocal axes of the conventional cell.", "The remaining notes are on the crystal's structure and ground state.", "r²SCAN+rVV10 puts Cu's and Ag's filled d levels too high, so such a compound's gap is typically 0.6 to 1.1 eV too narrow, and can close."], "caution": "Some of these results are doubtful; see the notes after them.", "values": {"r²SCAN_gap_without_the_coupling_eV": 0.56, "r²SCAN_gap_with_the_coupling_eV": 0.53, "valence_top_at": "Γ", "conduction_bottom_at": "near k = (0, 0, 0.06)", "valence_spin_splitting_meV": 0, "valence_spin_splitting_coefficient_α_eV_Å": 0.08, "conduction_spin_splitting_meV": 0}, "structure": {"cell": {"a": 6.884, "c": 4.455}, "sites": [["Ag", "2a", 0, 0, 0], ["Sc", "2c", 0, 0.5, 0.1934], ["Te", "4e", 0.2005, 0.7005, 0.7058]], "relaxed_in": "r²SCAN+rVV10", "starting_structure": "a calculated one, made by putting other elements into a structure from the Materials Project or the Crystallography Open Database and relaxing it with the learned potential PET-OMat"}, "ground_state": {"method": "r²SCAN+rVV10", "program": "dft", "energy_above_hull_meV_per_atom": 18, "magnetic_order": "none"}, "notes_on_the_results": {"notes": ["r²SCAN's gap with the coupling, 0.53 eV, is well under HSE06's with spin–orbit coupling, 0.91, which can make the spin splittings many times too large.", "Without the coupling, the valence edge at Γ has three levels within 208 meV. With it, the second pair of levels there lies 41 meV lower than the first, and the third 295 meV lower. The closest fit to one threefold level has a split-off energy of 239 meV. That doesn't count as a value, since the fit misses one of the levels by 66 meV.", "Without the coupling, the conduction edge isn't a threefold level that lies clear of the other bands, so it gets no split-off energy.", "Spins at the valence edge: the band's two branches lie within 1 meV of each other. Near Γ they part by 2αk, with a linear coefficient α of 0.08 eV Å across [0 0 1] and next to nothing along it. The two branches carry next to no spin.", "Spins at the conduction edge: the band's two branches lie within 1 meV of each other. The edge lies 0.088 Å⁻¹ from Γ, where time reversal makes them meet, and 44 meV lower than the band there. That is more than the splitting, so the edge has been moved by something else, and no linear coefficient describes it.", "The remaining notes are on the crystal's structure and ground state.", "Another structure of this formula, one built by analogy with a form of AgScSe₂, in space group P-3m1, lies 14 meV per atom below the crystal."]}, "run_times": {"this_property": ["r²SCAN single point, 2 runs (8 atoms): 9 s (48 k-points) and 14 s (180 k-points) on 4 vCPUs (AMD EPYC).", "r²SCAN single point with band energies, 4 runs (8 atoms, 175 k-points): from 13 s (bands at 22 k-points) to 21 s (bands at 70 k-points) on 4 vCPUs (AMD EPYC), summing to 63 s.", "r²SCAN+SOC single point with band energies (8 atoms, 72 k-points, with a search for the band edges over many further k-points): 31 s on 16 vCPUs (AMD EPYC).", "Together these used 14 vCPU-minutes."]}}